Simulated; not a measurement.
{"defect": "interstitial O", "place": "1.1 Å from the electrode's outer plane at interface 2", "stack": "amorphous SiO₂ between Ru(0001) electrodes with 1.1 more O per nm²", "series": ["Interstitial O, in a stack of amorphous SiO₂ between Ru(0001) electrodes with 1.1 more O per nm², by its depth", "Interstitial O at the interface, for amorphous SiO₂ between electrodes, by the electrode", "Interstitials at interface 2, in a stack of amorphous SiO₂ between Ru(0001) electrodes with 1.1 more O per nm², by the element"], "model": "The clean cell has 185 atoms and an area of 95 Å², with sides of 9.8 and 9.8 Å. It repeats the electrode and the oxide with no vacuum, so it's a shorted capacitor with two interfaces, whose outer planes of metal are 21.1 Å apart. The electrode is 5 atomic planes of hcp Ru(0001). It has r²SCAN's lattice. The oxide has 1 O atom beyond its formula for each interface. The learned potential PET-MAD melted the oxide and cooled it over 19 ps to its bulk's density, with springs that kept the electrode whole, the silica fully bonded and the layers from mixing. r²SCAN took the lowest of 2 such stacks, tried 14 local disturbances on it (none of the last round lowered it by over 0.06 eV), and relaxed its atoms and period. A later switch of two bonds lowered it by 0.7 eV, and is included. It is one model, and a real interface has many structures. A barrier comes from a straight line through the oxide's inner potentials, extended towards the metal, though in a glass they can bend. ", "method": "Plane-wave PAW DFT, with waves that fade out about a cutoff of 510 eV and end at 561, a shifted 2×2×1 k-mesh and 0.2 eV of Gaussian smearing, extrapolated to none. The meta-GGA r²SCAN relaxed all the atoms. The screened hybrid HSE06, the meta-GGA LAK and the GGA PBEsol are single points on its structures. Each functional's last run had a search for lower electronic states, and a free spin unless a note says otherwise. A hybrid gives the oxide the widest gap of these, and is the least suited to the metal. The learned potential PET-MAD tried it in 14 voids of this region, and relaxed 29 more starts around the best. r²SCAN relaxed 4 of the resulting forms. Before r²SCAN's lowest form was chosen, another learned potential relaxed 64 distortions of the best so far, and r²SCAN relaxed 3 of the new forms that it gave. The lattice is the clean stack's. Every formation energy includes r²SCAN's step to a 4×4×1 mesh, which is −0.09 eV. The oxide's band edges are its bulk's in the same functional, lined up by the potential at its inner atoms. A glass's lie in the tails of its bands. The cell is neutral, so any charge on the defect comes from the electrodes, whose Fermi level sets it. Every value is for this cell's 10.5 × 10¹³ defects per cm², with no correction to a lone defect. Inside the oxide that density favours smaller charges, lowers a positive defect's levels and raises a negative one's. No value has vibrations or temperature.", "known_errors": "Against 10 measured barriers for electrons, in stacks with stoichiometric interfaces, HSE06 was 1.34 eV off on average (42% of their size), mostly too low. That failed our check, as it did no better between like cases than predicting no change. Against 8 measured barriers for electrons, in stacks with oxidised interfaces, HSE06 was 0.80 eV off on average (25% of their size), mostly too low. That failed our check, as it did no better between like cases than predicting no change. A defect's shift of the barrier had the measured sign in 9 of 9 cases in HSE06, as a median over sites, though 7 of those medians were under 0.1 eV. No formation energy or size of a shift was checked. Where this model's barriers differ from a real gate's, a defect inside the oxide can take another charge there, and its energy differs by about its charge times that. In r²SCAN, doubling the cell's area (at one k-point) lowered the formation energies of charged defects inside the oxide by 0.07 to 0.21 eV in HfO₂ (four cases, averaging 3.5% of their mean size) and by 0.4 to 0.5 eV in SiO₂ (three, 23%). It moved two in amorphous Al₂O₃ by −0.1 and +0.7 eV, the second of which had rebuilt the small cell's glass, and two at an interface by up to 0.06 eV. A harder search, from other random starts, agreed within 0.02 eV in 22 of 23 sampled cases, and lowered one O vacancy in a glass by 1.4 eV (23%). Both used only PET-MAD. Further starts from another learned potential lowered 5 of 50 cases by over 0.1 eV, by a median of 0.4 eV (19%) and up to 4.8, and the method says whether this case had those. No search annealed, so a lower form can still be missed, above all in a glass.", "notes": ["The defect's forces on r²SCAN's structure reach 0.7 eV/Å in HSE06, so a relaxation of its own would lower that energy.", "With a free spin HSE06 makes a false magnet of this electrode (0.32 μB on its average atom), so its values here have no spin."], "conventions": "A formation energy exchanges atoms with O₂ molecules. Edges and peaks count from the Fermi level, and the near atoms' places from the defect, with z rising through the oxide from interface 1 to 2. The barrier runs from the Fermi level to the oxide's conduction edge. The bands' shift fades towards a far electrode because the two are shorted. The barrier's shift follows that of the bands back to the nearer interface, and a positive one raises the electrode's effective work function. A peak is one in the density of Kohn–Sham states on the oxide's atoms near the defect, between −5 and +2.8 eV, and isn't a charge transition level. An orbital of both spins that lay wholly on those atoms would count as two states.", "formation_energy_eV": {"HSE06": -2.87, "LAK": -2.87, "r²SCAN": -3.02, "PBEsol": -3.09}, "electron_barrier_of_the_clean_interface_eV": {"HSE06": 3.33, "LAK": 2.71, "r²SCAN": 2.99, "PBEsol": 2.64}, "shift_of_that_barrier_eV": {"HSE06": 0.1, "LAK": 0.09, "r²SCAN": 0.08, "PBEsol": 0.06}, "agreement_of_the_functionals": {"formation_energy": "the same sign in all, with a spread of 0.22 eV, or 7% of its mean size", "shift_of_the_barrier": "the same sign in all, with a spread of 0.04 eV, or 48% of its mean size"}, "relaxed_structure": {"r²SCAN": {"bonds_angstrom": {"O186": {"Ru14": 1.97, "Ru10": 1.98, "Ru11": 2.02}}, "largest_move_of_a_host_atom_angstrom": {"within 5 Å": 0.14, "beyond": 0.05}, "near_atoms_angstrom": {"O186": [0.0, 0.0, 0.0], "Ru14": [-1.56, 0.37, 1.13], "Ru10": [1.21, 1.1, 1.12], "Ru11": [0.42, -1.65, 1.08], "O183": [1.07, -2.75, -0.66], "O121": [-0.18, -1.51, -2.69], "O171": [-0.77, 2.91, -0.79], "Ru27": [0.0, -0.06, 3.23], "O97": [2.27, -0.89, -2.18], "Si106": [1.22, -2.13, -2.16], "Ru13": [-0.74, 2.98, 1.2], "Ru15": [-2.27, -2.27, 1.18], "Ru7": [3.11, -0.92, 1.18], "Si83": [-2.12, 3.16, -1.55], "Ru30": [-1.85, 1.87, 3.21], "Ru26": [0.78, 2.52, 3.2], "Si110": [-1.37, -1.27, -3.75]}}}, "other_minima_without_the_electronic_search": {"r²SCAN": [{"eV_higher": 0.09, "bonded_to": "three Ru"}, {"eV_higher": 0.25, "bonded_to": "three Ru"}, {"eV_higher": 0.39, "bonded_to": "three Ru"}, {"eV_higher": 0.42, "bonded_to": "three Ru"}, {"eV_higher": 0.9, "bonded_to": "three Ru"}]}, "electrons": {"HSE06": {"oxide_edges_nearest_the_defect_in_the_clean_stack_eV": {"valence": -4.14, "conduction": 3.33}, "those_edges_as_the_layer_of_defects_shifts_them_eV": {"valence": -4.06, "conduction": 3.41}, "peaks_that_it_adds_in_that_gap": [{"eV": 2.19, "state": "empty", "states_on_the_near_atoms": 0.4, "mostly_on": ["O186"]}], "bader_electrons_gained_by_the_electrode": -0.87, "bader_charges": {"O186": -0.92, "Ru14": 0.31, "Ru10": 0.29, "Ru11": 0.43}, "their_changes_from_the_clean_stack": {"Ru14": 0.29, "Ru10": 0.28, "Ru11": 0.27}, "shift_of_the_oxide's_bands_eV_by_distance_from_that_interface": {"5 Å": 0.09, "8 Å": 0.07, "10 Å": 0.06, "13 Å": 0.04, "16 Å": 0.03}}, "LAK": {"oxide_edges_nearest_the_defect_in_the_clean_stack_eV": {"valence": -3.51, "conduction": 2.71}, "those_edges_as_the_layer_of_defects_shifts_them_eV": {"valence": -3.43, "conduction": 2.79}, "peaks_that_it_adds_in_that_gap": [{"eV": 1.79, "state": "empty", "states_on_the_near_atoms": 0.4, "mostly_on": ["O186"]}], "bader_electrons_gained_by_the_electrode": -0.91, "bader_charges": {"O186": -0.95, "Ru14": 0.3, "Ru10": 0.28, "Ru11": 0.44}, "their_changes_from_the_clean_stack": {"Ru14": 0.29, "Ru10": 0.28, "Ru11": 0.27}, "spin_on_the_near_atoms_muB": 0.0, "shift_of_the_oxide's_bands_eV_by_distance_from_that_interface": {"5 Å": 0.07, "8 Å": 0.07, "10 Å": 0.05, "13 Å": 0.04, "16 Å": 0.03}}, "r²SCAN": {"oxide_edges_nearest_the_defect_in_the_clean_stack_eV": {"valence": -3.38, "conduction": 2.99}, "those_edges_as_the_layer_of_defects_shifts_them_eV": {"valence": -3.31, "conduction": 3.05}, "peaks_that_it_adds_in_that_gap": [{"eV": 1.79, "state": "empty", "states_on_the_near_atoms": 0.4, "mostly_on": ["O186"]}], "bader_electrons_gained_by_the_electrode": -0.86, "bader_charges": {"O186": -0.91, "Ru14": 0.3, "Ru10": 0.28, "Ru11": 0.43}, "their_changes_from_the_clean_stack": {"Ru14": 0.29, "Ru10": 0.27, "Ru11": 0.27}, "spin_on_the_near_atoms_muB": 0.0, "shift_of_the_oxide's_bands_eV_by_distance_from_that_interface": {"5 Å": 0.07, "8 Å": 0.06, "10 Å": 0.05, "13 Å": 0.04, "16 Å": 0.02}}, "PBEsol": {"oxide_edges_nearest_the_defect_in_the_clean_stack_eV": {"valence": -2.99, "conduction": 2.64}, "those_edges_as_the_layer_of_defects_shifts_them_eV": {"valence": -2.94, "conduction": 2.69}, "peaks_that_it_adds_in_that_gap": [{"eV": -2.57, "state": "filled", "states_on_the_near_atoms": 0.4, "mostly_on": ["O186"]}, {"eV": 1.71, "state": "empty", "states_on_the_near_atoms": 0.4, "mostly_on": ["O186"]}], "bader_electrons_gained_by_the_electrode": -0.81, "bader_charges": {"O186": -0.85, "Ru14": 0.28, "Ru10": 0.27, "Ru11": 0.41}, "their_changes_from_the_clean_stack": {"Ru14": 0.27, "Ru10": 0.26, "Ru11": 0.26}, "spin_on_the_near_atoms_muB": 0.0, "shift_of_the_oxide's_bands_eV_by_distance_from_that_interface": {"5 Å": 0.05, "8 Å": 0.04, "10 Å": 0.04, "13 Å": 0.03, "16 Å": 0.02}}}, "run_times": ["survey of an interstitial's places with the learned potential PET-MAD (186 atoms): 58 s on 16 vCPUs (Intel Xeon).", "search of the defect's forms with the learned potential PET-MAD (186 atoms): 220 s on 16 vCPUs (AMD EPYC).", "relaxation with r²SCAN, 8 runs (185 to 186 atoms): 131 to 328 s each on 16 vCPUs (AMD EPYC, Intel Xeon).", "single point with r²SCAN, 4 runs (185 to 186 atoms): 195 to 697 s each on 16 vCPUs (AMD EPYC).", "relaxations with a learned potential, and not DFT (186 atoms): 7 s on one shared H100.", "single point with HSE06 (185 atoms): 1,002 s on one H200.", "single point with HSE06, 2 runs (185 to 186 atoms): 47 to 51 s each on one H100.", "single point with LAK, 2 runs (185 to 186 atoms): 747 to 1,868 s each on 16 vCPUs (AMD EPYC).", "single point with PBEsol, 2 runs (185 to 186 atoms): 274 to 357 s each on 16 vCPUs (AMD EPYC)."]}